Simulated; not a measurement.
{"formula": "Ba4HfO6", "space_group": "R-3c", "property": "Bader charges", "method": {"name": "r²SCAN, with Bader's analysis of the density", "program": "our DFT code", "known_error": "In our tests on over 100 crystals, our DFT code's and VASP's mean charges of an element differed by 0.01 e in the median, and by about 0.3 e at most, in perchlorates, where our DFT code's match a calculation with all the electrons."}, "notes": ["Sites are numbered by element in the order of the structure's list, and are given only where an element's atoms differ by 0.05 e or more.", "A Bader charge is not an oxidation state: in a salt it's usually smaller, and in an alloy it also counts how the atoms share the space.", "Our own script averages the atoms' charges, and gives any maximum of the density on a bond between two like atoms of a non-metal or metalloid to those atoms.", "The values leave out spin–orbit coupling.", "The remaining notes are on the crystal's structure and ground state.", "The gap in r²SCAN is typically 20 to 30% too narrow, by our tests."], "structure": {"cell": {"a": 10.391, "c": 12.909}, "sites": [["Ba", "6a", 0, 0, 0.25], ["Ba", "18e", 0.3612, 0, 0.25], ["Hf", "6b", 0, 0, 0], ["O", "36f", 0.0229, 0.1762, 0.4043]], "relaxed_in": "r²SCAN", "starting_structure": "a calculated one from the Alexandria database"}, "values": {"mean_charges_e": {"Ba": 1.52, "Hf": 2.58, "O": -1.44}, "charges_of_unlike_sites_e": {"Ba1": 1.46, "Ba2": 1.54}, "mean_basin_volumes_Å3": {"Ba": 24.5, "Hf": 9.9, "O": 15.6}}, "ground_state": {"method": "r²SCAN", "program": "our DFT code", "energy_above_hull_meV_per_atom": 58, "magnetic_order": "none"}, "run_times": {"this_property": ["Our DFT code, r²SCAN single point with Bader charges (22 atoms, 108 k-points): 26 s on 4 vCPUs (AMD EPYC)."]}}